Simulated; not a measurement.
{"formula": "Ca2PtRhO6", "space_group": "C2/m", "property": "surface energy and band edges", "of": {"face": "(0 1 0)", "termination": "Ca2PtRhO6, with Ca2PtRhO6 at 1.56 Å beneath it as cut"}, "method": {"name": "r²SCAN on a slab", "program": "dft", "known_error": "Magnets with a gap are untested, and on ten faces of other crystals ionisation energies were on average 0.8 eV too low in r²SCAN and 0.4 eV off in HSE06, and up to 1.7 and 1.1 too low."}, "notes": ["The slab was started in the crystal's magnetic order, and no other was tried at the face.", "The band edges given are the crystal's own.", "The surface stress is rough: in our test on one face of a metal, it went from 0.8 to 1.9 N/m with the mesh and the thickness.", "The moments are sizes, for each element's outermost atoms, however deep those lie. Each is within a sphere whose radius is about 0.4 of its atom's shortest bond, so a change in that bond at the face changes the value by that alone.", "The cut breaks 16.7 Ca–O (2.32 to 2.49 Å), 5.6 Pt–O (2.04 Å) and 5.6 Rh–O (2.04 Å) bonds per nm², for the two new faces together.", "The slab's atoms weren't shaken in DFT, so any distortion that orders the orbitals at the face may have been missed. In our tests with a U on six faces whose ions have a choice of orbitals, shaking lowered two surface energies, by 12 and 23%.", "The slab is bare and stoichiometric. A learned potential (PET-OMat) chose its cut and starting positions, from which r²SCAN relaxed it, with its middle held. A reconstruction may have been missed.", "The values leave out spin–orbit coupling.", "The remaining notes are on the crystal's structure and ground state.", "The magnetic orders were compared without spin–orbit coupling, which is strong on Rh, and can change which is lowest.", "r²SCAN can choose the wrong magnetic order, or give one to a crystal that really has none."], "caution": "Some of these results are doubtful; see the notes after them.", "values": {"surface_energy_J_per_m2": 2.09, "ionisation_energy_eV": 4.5, "electron_affinity_eV": 4.28, "work_function_eV": 4.51, "gap_at_face_eV": 0.0, "tensile_surface_stress_averaged_over_directions_N_per_m": -0.4, "outer_atoms_move_out_from_slab_middle_A": {"Ca": 0.03, "Pt": 0.22, "Rh": -0.15, "O": {"least": -0.23, "greatest": 0.59}}, "moment_within_spheres_of_topmost_atoms_μB": {"Rh": 0.38}, "their_moment_within_spheres_in_the_crystal_μB": {"Rh": 0.47}}, "structure": {"cell": {"a": 9.874, "b": 3.126, "c": 7.289, "beta": 90.42}, "sites": [["Ca", "4i", 0.2489, 0, 0.2572], ["Pt", "2a", 0, 0, 0], ["Rh", "2c", 0, 0, 0.5], ["O", "4i", 0.0776, 0, 0.7475], ["O", "4i", 0.3703, 0, 0.9554], ["O", "4i", 0.3727, 0, 0.5513]], "relaxed_in": "r²SCAN", "starting_structure": "a calculated one, made by putting other elements into a structure from the Materials Project or the Crystallography Open Database and relaxing it with the learned potential PET-OMat", "slab": {"atoms": 220, "thickness_A": 17.2, "surface_cell": {"a": 9.87, "b": 14.58, "gamma": 90.4}}}, "ground_state": {"method": "r²SCAN", "program": "dft", "energy_above_hull_meV_per_atom": 0, "magnetic_order": "antiferromagnetic"}, "notes_on_the_results": {"notes": ["Relaxing moves O atoms by up to 1.3 Å, so the values are of a face that has rearranged, and may no longer end as it was cut.", "The slab has next to no gap. That may be because its faces have states of their own, but also because its d or f electrons have filled other orbitals than in the crystal, so all its values are doubtful.", "HSE06 wasn't run on this slab, and so gives no band edges, but it gives the crystal a gap of 1.57 eV.", "The remaining notes are on the crystal's structure and ground state.", "Without a U, the gap in r²SCAN of a compound with moments on an open d shell can be several times too narrow."]}, "run_times": {"this_property": ["The learned potential PET-OMat, first guess at the structure, which DFT may not use (20 atoms): 10 s on 4 vCPUs (AMD EPYC).", "The learned potential PET-OMat, screening and relaxations of candidate slabs, 5 runs: from 8 s (at most 96 atoms) to 4.3 min (at most 96 atoms, 11 faces) on 16 vCPUs, summing to 9.9 min.", "r²SCAN relaxation in a fixed cell, 11 runs (spin-polarised, cell with vacuum): from 32 s (20 atoms, 64 k-points, 5 steps) to 12 min (120 atoms, 24 k-points, 6 steps) on 16 vCPUs, summing to 46 min.", "r²SCAN relaxation in a fixed cell (220 atoms, 12 k-points, spin-polarised, cell with vacuum, 5 steps): 7.1 min on 32 vCPUs (Intel Xeon).", "r²SCAN single point, 17 runs (spin-polarised): from 17 s (20 atoms, 36 k-points, cell with vacuum) to 13 min (40 atoms, 198 k-points, cell with vacuum) on 16 vCPUs, summing to 82 min.", "r²SCAN single point (20 atoms, 28 k-points, spin-polarised, cell with vacuum): 78 s on 4 vCPUs (Intel Xeon).", "r²SCAN single point (220 atoms, 24 k-points, spin-polarised, cell with vacuum): 11 min on 32 vCPUs (Intel Xeon).", "HSE06 single point with band energies (20 atoms, 54 k-points, bands at 4 k-points, spin-polarised): 2.5 min on 16 vCPUs (Intel Xeon).", "r²SCAN single point with band energies (20 atoms, 54 k-points, bands at 1 k-point, spin-polarised): 30 s on 4 vCPUs (Intel Xeon).", "r²SCAN single point with band energies, 2 runs (spin-polarised): 22 s (20 atoms, 90 k-points, bands at 1 k-point) and 3.9 min (40 atoms, 81 k-points, bands at 47 k-points, cell with vacuum) on 16 vCPUs (Intel Xeon).", "r²SCAN single point with band energies (220 atoms, 24 k-points, bands at 14 k-points, spin-polarised, cell with vacuum): 20 min on 32 vCPUs (Intel Xeon).", "HSE06 single point, 3 runs (spin-polarised, cell with vacuum): from 75 s (20 atoms, 28 k-points) to 18 min (80 atoms, 7 k-points) on 16 vCPUs, summing to 23 min.", "Together these used 65 vCPU-hours.", "These runs were for 4 cuts of its faces together."]}}